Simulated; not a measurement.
{"formula": "LaNi2B2", "space_group": "C2/c", "property": "orbital make-up of the electronic states", "method": {"name": "r²SCAN, with Löwdin's projections of the states", "program": "our DFT code", "known_error": "In our tests on 61 crystals, our DFT code and VASP agreed within 0.05 eV on a centre and 1 point on a share nine times in ten, but another choice of orbitals often changes a share by 10 to 60% of itself, and typically moves a centre by 0.1 eV, or by 0.3 for an early metal's d and 0.7 for a metal's p."}, "notes": ["Our DFT code projects the states on free atoms' orbitals, made orthogonal by Löwdin's method, and our own script averages over energy, so counts and shares are approximate.", "A shell's centre is the mean energy of the middle 80% of its filled states, over all its element's atoms, and its marks are the means around their 10% and 90% points. Its count includes its share of the bonds, so a formally empty shell has one too.", "Energies are from the Fermi level, and states are counted down to −12 eV, or −17 for La 5d and B 2p. A shell may have gaps between its marks, so its centre is a mean and needn't be a level. Weight in a distant band can pull a mark far out, and the centre too.", "Densities of states are of both spins, and are converged to about 5%, except beside narrow peaks and in dips. Those at the Fermi level are averaged over about 0.1 eV, so beside a steep edge they take in its tail.", "The rest of the states lies in shells that aren't named, such as most elements' outer s, or in no orbital, as between the atoms. Most metals' empty p shells aren't projected on, so their neighbours' counts and shares take in part of that weight.", "The d shell of La is wide enough to take in part of the neighbours' states, so its weight in the filled states and at the Fermi level can be too high.", "The f shell of La is empty in the free atom, so its count is mixed in from other states, and its weight in the filled states and at the Fermi level depends much on the projection."], "structure": {"cell": {"a": 8.64, "b": 5.637, "c": 6.748, "beta": 127.02}, "sites": [["La", "4e", 0, 0.1261, 0.25], ["Ni", "8f", 0.1195, 0.405, 0.6968], ["B", "8f", 0.1759, 0.3258, 0.0294]], "relaxed_in": "r²SCAN", "starting_structure": "a calculated one, made by putting other elements into a structure from the Materials Project or the Crystallography Open Database and relaxing it with the learned potential PET-OMat"}, "values": {"filled_shells": {"La 5d": {"electrons_per_atom": 2.2, "centre_eV": -3.08, "lower_mark_eV": -8.0, "upper_mark_eV": -0.5}, "La 4f": {"electrons_per_atom": 0.2, "centre_eV": -2.25, "lower_mark_eV": -5.6, "upper_mark_eV": -0.4}, "Ni 3d": {"electrons_per_atom": 8.7, "centre_eV": -2.51, "lower_mark_eV": -4.3, "upper_mark_eV": -1.3}, "B 2p": {"electrons_per_atom": 2.6, "centre_eV": -3.83, "lower_mark_eV": -7.7, "upper_mark_eV": -0.9}}, "states_at_the_fermi_level_per_eV_per_atom": 0.47, "mean_states_per_eV_per_atom_in_ranges_from_the_fermi_level": {"−1.5 to 0 eV": 0.54, "−0.3 to 0 eV": 0.45, "0 to 0.3 eV": 0.5, "0 to 1.5 eV": 0.46}, "shares_at_the_fermi_level_percent": {"Ni 3d": 37, "B 2p": 26, "La 5d": 25, "La 4f": 3, "the rest": 9}, "states_at_the_fermi_level_per_eV_per_atom_of_its_element": {"La 5d": 0.58, "La 4f": 0.073, "Ni 3d": 0.44, "B 2p": 0.31}}, "ground_state": {"method": "r²SCAN", "program": "our DFT code", "energy_above_hull_meV_per_atom": 21, "magnetic_order": "none"}, "notes_on_the_results": {"notes": ["Within 1.5 eV of the Fermi level the density of states, per eV and atom and averaged over about 0.1 eV, is highest (1.00) at the lower end of that range. Within 1.5 eV of the Fermi level it is lowest (0.27) at −0.50 eV."]}, "run_times": {"this_property": ["Our DFT code, r²SCAN single point with density of states (10 atoms, 8×8×8 k-mesh, 15×15×15 k-mesh for the density of states): 29 s on 16 vCPUs (AMD EPYC)."]}}